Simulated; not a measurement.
{"formula": "Rb2SiSe4", "space_group": "C2/m", "property": "relaxed structure and formation energy", "method": {"name": "r²SCAN+rVV10", "program": "dft"}, "notes": ["A learned potential took the relaxation's first steps, and DFT finished it. No distortion of lower symmetry was looked for, except any that an order of spins or orbitals brings, so the crystal may be unstable against one.", "The hull is built from a list of measured and predicted phases of these elements, in the same method. Most of those were relaxed by a learned potential and then loosely by DFT, which in a few left the potential's cell as it was.", "A label such as Rb1 counts that element's sites, in the structure's order.", "The formation energy is relative to bcc Rb, diamond Si and trigonal Se.", "Our list of phases has no other structure of this formula, so none was compared.", "The gap in r²SCAN+rVV10 is typically 20 to 30% too narrow, by our tests."], "structure": {"cell": {"a": 14.696, "b": 7.4, "c": 9.71, "beta": 121.95}, "sites": [["Rb", "4i", 0.0921, 0, 0.354], ["Rb", "4i", 0.3427, 0, 0.2122], ["Si", "4i", 0.3401, 0, 0.7907], ["Se", "4i", 0.1784, 0, 0.7576], ["Se", "4i", 0.3738, 0, 0.5951], ["Se", "8j", 0.0921, 0.2506, 0.0398]], "relaxed_in": "r²SCAN+rVV10", "before_relaxation": {"source": "a calculated one, made by putting other elements into a structure from the Materials Project or the Crystallography Open Database and relaxing it with the learned potential PET-OMat", "space_group": "C2/m", "cell": {"a": 15.056, "b": 7.594, "c": 10.042, "beta": 121.63}, "sites": [["Rb", "4i", 0.1007, 0, 0.3614], ["Rb", "4i", 0.3444, 0, 0.2064], ["Si", "4i", 0.3428, 0, 0.7912], ["Se", "4i", 0.183, 0, 0.7577], ["Se", "4i", 0.3768, 0, 0.6009], ["Se", "8j", 0.0917, 0.2543, 0.0437]]}}, "values": {"formation_energy_eV_per_atom": -0.999, "energy_above_hull_meV_per_atom": 0, "cohesive_energy_eV_per_atom": 3.47, "band_gap_eV": 2.05, "gap_is_direct": false, "least_direct_gap_eV": 2.1, "density_g_per_cm3": 3.82, "volume_Å3_per_atom": 32.0, "magnetic_order": "none", "dimensions_of_bonding": 3, "is_polar": false, "nearest_neighbours_Å": {"Si–Se": 2.2, "Rb–Se": 3.42}, "neighbours": {"Rb1": "9 Se at 3.42 to 3.80 Å", "Rb2": "9 Se at 3.50 to 3.75 Å", "Si": "4 Se (1 at 2.20, 1 at 2.22 and 2 at 2.32 Å) [SiSe₄ tetrahedron, angles 97 to 126°]", "Se1": "1 Si at 2.22 Å and 5 Rb at 3.42 to 3.75 Å", "Se2": "1 Si at 2.20 Å and 5 Rb at 3.50 to 3.73 Å", "Se3": "1 Si at 2.32 Å, 1 Se at 2.39 Å (Si–Se–Se 103°) and 4 Rb at 3.57 to 3.80 Å"}, "shortest_distances_of_other_pairs_Å": {"Rb–Si": 3.86}, "lowest_mixture_of_other_formulas": [{"formula": "Rb2SiSe3", "space_group": "C2/m", "share_of_atoms": 0.857, "formation_energy_eV_per_atom": -1.146, "structure_is_by_analogy": true}, {"formula": "Se", "share_of_atoms": 0.143}], "energy_above_that_mixture_meV_per_atom": -17}, "notes_on_the_results": {"notes": ["The relaxed crystal is itself among the listed phases, one built by analogy with a form of Cs₂SiSe₄.", "No moments survive from a start with parallel spins.", "The band gap is indirect, from Γ to the zone-boundary point k = (1, 0, −0.5). The least direct gap lies at the zone-boundary point k = (1, 0, −0.5). Here k is in the reciprocal axes of the conventional cell."], "on_the_method": {"known_error": "On compounds with a large volume per atom in our tests, it missed measured formation enthalpies by 0.06 eV per atom and volumes by 1.7% on average. Its competing phases and elements may have used any of our builds. Put on one zero, their energies agreed within 0.13 meV per atom in nine of ten, but about one magnetic run in fifty ended in another state."}}, "run_times": {"relaxation_and_ground_state": ["The learned potential PET-MAD, first guess at the structure, which DFT may not use (14 atoms): 12 s on 4 vCPUs (AMD EPYC).", "r²SCAN+rVV10 single point, 2 runs (14 atoms): 6 s (96 k-points) and 8 s (3×3×3 k-mesh, spin-polarised) on 16 vCPUs.", "r²SCAN+rVV10 relaxation (14 atoms, 3×3×3 k-mesh, 8 steps): 10 s on 16 vCPUs (AMD EPYC).", "r²SCAN+rVV10 single point with band energies, 2 runs (14 atoms, 3×3×3 k-mesh): 10 s (bands at 64 k-points) and 13 s (bands at 34 k-points) on 16 vCPUs.", "r²SCAN+rVV10 single point with band energies (14 atoms, 3×3×3 k-mesh, bands at 11 k-points): 21 s on 4 vCPUs (Intel Xeon).", "Together these used 15 vCPU-minutes."]}}